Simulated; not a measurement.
{"formula": "Sc2Zr3Zn3", "space_group": "Immm", "property": "relaxed structure and formation energy", "method": {"name": "r²SCAN", "program": "dft", "known_error": "On alloys and other crystals with few anions or none in our tests, it missed measured formation enthalpies by 0.05 eV per atom and volumes by 1.5% on average. Its competing phases and elements may have used any of our builds. Put on one zero, their energies agreed within 0.13 meV per atom in nine of ten, but about one magnetic run in fifty ended in another state."}, "notes": ["A learned potential took the relaxation's first steps, and DFT finished it. No distortion of lower symmetry was looked for, except any that an order of spins or orbitals brings, so the crystal may be unstable against one.", "The hull is built from a list of measured and predicted phases of these elements, in the same method. Most of those were relaxed by a learned potential and then loosely by DFT, which in a few left the potential's cell as it was.", "In our tests the cohesive energies of 22 transition metals missed by 0.4 eV per atom on average, and a compound carries its elements' errors in proportion.", "The states at the Fermi level are averaged over about 0.1 eV.", "A label such as Zr1 counts that element's sites, in the structure's order.", "The formation energy is relative to hcp Sc (ferromagnetic in r²SCAN, unlike the real metal; the moments lower that metal by about 40 meV per Sc atom), ω-Zr (lower in r²SCAN than its usual form) and hcp Zn.", "Our list of phases has no other structure of this formula, so none was compared."], "values": {"formation_energy_eV_per_atom": -0.227, "energy_above_hull_meV_per_atom": 57, "cohesive_energy_eV_per_atom": 3.92, "band_gap_eV": 0.0, "states_at_fermi_level_per_eV_per_atom": 0.71, "unenhanced_sommerfeld_coefficient_mJ_per_K2_per_mol_of_atoms": 1.68, "density_g_per_cm3": 5.91, "volume_Å3_per_atom": 19.66, "magnetic_order": "none", "dimensions_of_bonding": 3, "is_polar": false, "nearest_neighbours_Å": {"Sc–Zn": 2.82, "Zr–Zn": 2.87}, "neighbours": {"Sc": "2 Zn at 2.82 Å, 6 Sc (4 at 2.99 and 2 at 3.37 Å) and 4 Zr (2 at 3.24 and 2 at 3.33 Å)", "Zr1": "8 Zn (4 at 2.87 and 4 at 2.91 Å) and 6 Zr at 3.37 Å", "Zr2": "6 Zn (4 at 2.91 and 2 at 2.92 Å), 4 Sc (2 at 3.24 and 2 at 3.33 Å) and 4 Zr at 3.37 Å", "Zn1": "8 Zr (4 at 2.91 and 4 at 2.92 Å) and 6 Zn (4 at 3.32 and 2 at 3.37 Å)", "Zn2": "2 Sc at 2.82 Å, 6 Zr (2 at 2.87 and 4 at 2.91 Å) and 4 Zn (2 at 3.32 and 2 at 3.37 Å)"}, "lowest_mixture_of_other_formulas": [{"formula": "ScZn", "space_group": "Pm-3m", "share_of_atoms": 0.444, "formation_energy_eV_per_atom": -0.407, "structure_is_from": "the Materials Project"}, {"formula": "ZrZn", "space_group": "Pm-3m", "share_of_atoms": 0.306, "formation_energy_eV_per_atom": -0.322, "structure_is_from": "the Materials Project"}, {"formula": "ScZr8", "space_group": "P6/mmm", "share_of_atoms": 0.25, "formation_energy_eV_per_atom": -0.02, "structure_is_by_analogy": true}], "energy_above_that_mixture_meV_per_atom": 57}, "structure": {"cell": {"a": 3.365, "b": 4.748, "c": 19.684}, "sites": [["Sc", "4i", 0, 0, 0.2329], ["Zr", "2a", 0, 0, 0], ["Zr", "4j", 0.5, 0, 0.3788], ["Zn", "2c", 0.5, 0.5, 0], ["Zn", "4j", 0.5, 0, 0.1182]], "relaxed_in": "r²SCAN", "before_relaxation": {"source": "a calculated one from the Alexandria database", "space_group": "Immm", "cell": {"a": 3.367, "b": 4.779, "c": 19.759}, "sites": [["Sc", "4i", 0, 0, 0.2337], ["Zr", "2a", 0, 0, 0], ["Zr", "4j", 0.5, 0, 0.3783], ["Zn", "2c", 0.5, 0.5, 0], ["Zn", "4j", 0.5, 0, 0.1185]]}}, "notes_on_the_results": {"notes": ["No lower state came from starting with parallel or opposed spins."]}, "run_times": {"relaxation_and_ground_state": ["The learned potential PET-MAD, first guess at the structure, which DFT may not use (8 atoms): 13 s on 4 vCPUs (AMD EPYC).", "r²SCAN single point, 8 runs (8 atoms): from 9 s (64 k-points, spin-polarised) to 25 s (640 k-points) on 4 vCPUs, summing to 2.4 min.", "r²SCAN single point, 4 runs (16 atoms, spin-polarised, light settings): from 15 s (144 k-points) to 29 s (120 k-points) on 16 vCPUs (AMD EPYC), summing to 75 s.", "r²SCAN relaxation (8 atoms, 336 k-points, 6 steps): 9 s on 16 vCPUs (AMD EPYC).", "r²SCAN single point with band energies (8 atoms, 336 k-points, bands at 229 k-points): 10 s on 16 vCPUs (AMD EPYC).", "Together these used 36 vCPU-minutes."]}}